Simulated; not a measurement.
{"formula": "TaNb", "space_group": "P2_1/m", "property": "relaxed structure and formation energy", "method": {"name": "r²SCAN", "program": "dft", "known_error": "On alloys and other crystals with few anions or none in our tests, it missed measured formation enthalpies by 0.05 eV per atom and volumes by 1.5% on average. Its competing phases and elements may have used any of our builds. Put on one zero, their energies agreed within 0.13 meV per atom in nine of ten, but about one magnetic run in fifty ended in another state."}, "notes": ["A learned potential took the relaxation's first steps, and DFT finished it. No distortion of lower symmetry was looked for, except any that an order of spins or orbitals brings, so the crystal may be unstable against one.", "The values with spin–orbit coupling rest on a further run, with no atom moved. All the others leave it out.", "The hull is built from a list of measured and predicted phases of these elements, in the same method. Most of those were relaxed by a learned potential and then loosely by DFT, which in a few left the potential's cell as it was.", "In our tests the cohesive energies of 22 transition metals missed by 0.4 eV per atom on average, and a compound carries its elements' errors in proportion.", "The states at the Fermi level are averaged over about 0.1 eV.", "The formation energy is relative to bcc Ta and bcc Nb."], "values": {"formation_energy_eV_per_atom": -0.003, "energy_above_hull_meV_per_atom": 3, "cohesive_energy_eV_per_atom": 7.2, "band_gap_eV": 0.0, "states_at_fermi_level_per_eV_per_atom": 1.3, "unenhanced_sommerfeld_coefficient_mJ_per_K2_per_mol_of_atoms": 3.06, "density_g_per_cm3": 12.6, "volume_Å3_per_atom": 18.04, "magnetic_order": "none", "formation_energy_with_spin_orbit_eV_per_atom": -0.006, "band_gap_with_spin_orbit_eV": 0.0, "states_at_fermi_level_with_spin_orbit_per_eV_per_atom": 1.3, "dimensions_of_bonding": 3, "is_polar": false, "nearest_neighbours_Å": {"Ta–Nb": 2.83}, "neighbours": {"Ta": "8 Nb (4 at 2.83 to 2.89 and 4 at 3.27 to 3.36 Å) and 6 Ta (2 at 2.87, 2 at 2.88 and 2 at 3.24 Å)", "Nb": "8 Ta (4 at 2.83 to 2.89 and 4 at 3.27 to 3.36 Å) and 6 Nb (2 at 2.83, 2 at 2.87 and 2 at 3.34 Å)"}, "lowest_mixture_of_other_formulas": [{"formula": "Ta2Nb3", "space_group": "C2/m", "share_of_atoms": 0.833, "formation_energy_eV_per_atom": -0.005, "structure_is_by_analogy": true}, {"formula": "Ta", "space_group": "P-42_1m", "share_of_atoms": 0.167, "formation_energy_eV_per_atom": -0.01, "lies_below_the_elements_reference": true, "structure_is_from": "the Materials Project"}], "energy_above_that_mixture_meV_per_atom": 3}, "measured": ["Measured on Nb0.5Ta0.5 (alloy, Im-3m): Sommerfeld coefficient 6.53 mJ/(K²·mol of atoms).", "Measured on Nb0.5Ta0.5 (alloy, Im-3m): Sommerfeld coefficient 6.3 mJ/(K²·mol of atoms)."], "structure": {"cell": {"a": 2.867, "b": 4.663, "c": 5.485, "beta": 100.18}, "sites": [["Ta", "2e", 0.1412, 0.25, 0.3763], ["Nb", "2e", 0.613, 0.25, 0.8756]], "relaxed_in": "r²SCAN", "before_relaxation": {"source": "a calculated one from the Alexandria database", "space_group": "P2_1/m", "cell": {"a": 2.89, "b": 4.669, "c": 5.513, "beta": 100.35}, "sites": [["Ta", "2e", 0.1419, 0.25, 0.3759], ["Nb", "2e", 0.6123, 0.25, 0.8761]]}}, "notes_on_the_results": {"notes": ["Another structure of this formula, one from the Materials Project in space group Cmmm, lies 6 meV per atom above the crystal.", "No lower state came from starting with parallel or opposed spins."]}, "run_times": {"relaxation_and_ground_state": ["The learned potential PET-MAD, first guess at the structure, which DFT may not use (4 atoms): 15 s on 4 vCPUs (AMD EPYC).", "r²SCAN single point, 17 runs: from 7 s (4 atoms, 432 k-points, light settings) to 43 s (8 atoms, 240 k-points, spin-polarised, light settings) on 4 vCPUs, summing to 5.2 min.", "r²SCAN relaxation (4 atoms, 500 k-points, 7 steps): 17 s on 4 vCPUs (AMD EPYC).", "r²SCAN relaxation (4 atoms, 2,880 k-points, 6 steps): 33 s on 16 vCPUs (Intel Xeon).", "r²SCAN single point with band energies (4 atoms, 630 k-points, bands at 851 k-points): 6 s on 16 vCPUs (AMD EPYC).", "r²SCAN single point with density of states (4 atoms, 1,960 k-points): 10 s on 16 vCPUs (AMD EPYC).", "r²SCAN+SOC single point with density of states (4 atoms, 1,960 k-points): 22 s on 16 vCPUs (AMD EPYC).", "Together these used 42 vCPU-minutes."]}}